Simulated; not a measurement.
{"formula": "C9H16N2O3", "space_group": "P-1", "property": "Bader charges", "method": {"name": "r²SCAN+rVV10, with Bader's analysis of the density", "program": "our DFT code", "known_error": "In our tests on over 100 crystals, our DFT code's and VASP's mean charges of an element differed by 0.01 e in the median, and by about 0.3 e at most, in perchlorates, where our DFT code's match a calculation with all the electrons."}, "notes": ["Sites are numbered by element in the order of the structure's list, and are given only where an element's atoms differ by 0.05 e or more.", "A Bader charge is not an oxidation state: in a salt it's usually smaller, and in an alloy it also counts how the atoms share the space.", "Our own script averages the atoms' charges, and gives any maximum of the density on a bond between two like atoms of a non-metal or metalloid to those atoms.", "The remaining notes are on the crystal's structure and ground state.", "In a crystal of molecules, the gap in r²SCAN+rVV10 was typically 35 to 45% narrower than by G₀W₀ in our tests."], "structure": {"cell": {"a": 5.662, "b": 7.973, "c": 11.587, "alpha": 84.53, "beta": 78.19, "gamma": 71}, "sites": [["C", "2i", 0.0181, 0.1383, 0.3094], ["C", "2i", 0.0883, 0.4555, 0.6676], ["C", "2i", 0.1294, 0.6963, 0.866], ["C", "2i", 0.1552, 0.27, 0.7247], ["C", "2i", 0.217, 0.7364, 0.6165], ["C", "2i", 0.2564, 0.0478, 0.1123], ["C", "2i", 0.2787, 0.5509, 0.675], ["C", "2i", 0.4327, 0.8152, 0.6082], ["C", "2i", 0.485, 0.4323, 0.8537], ["H", "2i", 0.0329, 0.1992, 0.7054], ["H", "2i", 0.1029, 0.4643, 0.2915], ["H", "2i", 0.0832, 0.4475, 0.5748], ["H", "2i", 0.1492, 0.8369, 0.4621], ["H", "2i", 0.13, 0.2736, 0.8206], ["H", "2i", 0.1916, 0.9507, 0.0781], ["H", "2i", 0.3262, 0.1248, 0.0387], ["H", "2i", 0.3519, 0.193, 0.6901], ["H", "2i", 0.4052, 0.9804, 0.1624], ["H", "2i", 0.3807, 0.9474, 0.5667], ["H", "2i", 0.391, 0.3638, 0.9254], ["H", "2i", 0.3945, 0.6628, 0.2121], ["H", "2i", 0.3948, 0.2689, 0.4453], ["H", "2i", 0.3975, 0.5106, 0.1091], ["H", "2i", 0.4673, 0.4731, 0.6301], ["H", "2i", 0.4725, 0.827, 0.6947], ["O", "2i", 0.1223, 0.7044, 0.9718], ["O", "2i", 0.1651, 0.0119, 0.354], ["O", "2i", 0.169, 0.7224, 0.504], ["N", "2i", 0.0492, 0.1698, 0.1903], ["N", "2i", 0.2991, 0.5682, 0.7971]], "relaxed_in": "r²SCAN+rVV10", "starting_structure": "a measured one from the Crystallography Open Database"}, "values": {"mean_charges_e": {"C": 0.55, "H": 0.08, "O": -1.22, "N": -1.29}, "charges_of_unlike_sites_e": {"C1": 1.48, "C2": 0.02, "C3": 1.94, "C4": -0.03, "C5": 0.59, "C6": 0.31, "C7": 0.37, "C8": -0.03, "C9": 0.35, "H1": 0.01, "H2": -0.01, "H3": 0.04, "H4": 0.63, "H5": 0.03, "H6": 0.08, "H7": 0.05, "H8": 0.01, "H9": 0.07, "H10": 0.04, "H11": 0.04, "H12": 0.05, "H13": 0.04, "H14": 0.07, "H15": 0.07, "H16": 0.02, "O1": -1.24, "O2": -1.24, "O3": -1.18}, "mean_basin_volumes_Å3": {"C": 7.3, "H": 6.1, "O": 16.9, "N": 11.3}}, "ground_state": {"method": "r²SCAN+rVV10", "program": "our DFT code", "energy_above_hull_meV_per_atom": 127, "magnetic_order": "none"}, "notes_on_the_results": {"notes": ["The basins leave out 2% of the cell, where the density is under 0.001 electrons per bohr³."]}, "run_times": {"this_property": ["Our DFT code, r²SCAN+rVV10 single point with Bader charges (60 atoms, 100 k-points): 34 s on 16 vCPUs (AMD EPYC)."]}}